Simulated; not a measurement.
{"formula": "CuNiP2O7", "space_group": "C2", "property": "Bader charges", "method": {"name": "r²SCAN+U (U = 3 eV on Cu and 2.4 eV on Ni), with Bader's analysis of the density", "program": "our DFT code", "known_error": "In our tests on over 100 crystals, our DFT code's and VASP's mean charges of an element differed by 0.01 e in the median, and by about 0.3 e at most, in perchlorates, where our DFT code's match a calculation with all the electrons."}, "notes": ["Sites are numbered by element in the order of the structure's list, and are given only where an element's atoms differ by 0.05 e or more.", "A Bader charge is not an oxidation state: in a salt it's usually smaller, and in an alloy it also counts how the atoms share the space.", "Our own script averages the atoms' charges, and gives any maximum of the density on a bond between two like atoms of a non-metal or metalloid to those atoms.", "The remaining notes are on the crystal's structure and ground state.", "In our tests on ten oxides and oxychlorides of divalent Cu, the gap in r²SCAN with a U missed measured ones by 0.4 eV on average, and was from 1.0 too narrow to 0.4 too wide.", "r²SCAN+U can choose the wrong magnetic order, or give one to a crystal that really has none.", "Where Cu is beyond divalent, the gap and the moments can be false: r²SCAN with a U gave both to LaCuO₃, whose films are paramagnetic metals (Wang et al., arXiv:2504.07369, 2025)."], "caution": "The crystal's structure or ground state is in some doubt; see the notes after the results.", "values": {"mean_charges_e": {"Cu": 1.35, "Ni": 1.45, "P": 3.9, "O": -1.51}, "charges_of_unlike_sites_e": {"O1": -1.63, "O2": -1.48, "O3": -1.53, "O4": -1.47}, "mean_basin_volumes_Å3": {"Cu": 10.0, "Ni": 9.1, "P": 2.7, "O": 13.2}}, "structure": {"cell": {"a": 6.576, "b": 8.204, "c": 4.506, "beta": 105.92}, "sites": [["Cu", "2a", 0, 0, 0], ["Ni", "2a", 0, 0.3745, 0], ["P", "4c", 0.2091, 0.6987, 0.4075], ["O", "2b", 0, 0.7406, 0.5], ["O", "4c", 0.1207, 0.1874, 0.2823], ["O", "4c", 0.1956, 0.5411, 0.2362], ["O", "4c", 0.2318, 0.8477, 0.212]], "relaxed_in": "r²SCAN+U (U = 3 eV on Cu and 2.4 eV on Ni)", "starting_structure": "a calculated one from the Open Quantum Materials Database"}, "ground_state": {"method": "r²SCAN+U", "program": "our DFT code", "energy_above_hull_meV_per_atom": 18, "magnetic_order": "antiferromagnetic"}, "notes_on_the_results": {"notes": ["The remaining notes are on the crystal's structure and ground state.", "The crystal lies 18 meV per atom above another structure of this formula, one built by analogy with a form of CuZnP₂O₇, in space group P-1."]}, "run_times": {"this_property": ["Our DFT code, r²SCAN+U single point with Bader charges (22 atoms, 180 k-points, spin-polarised): 63 s on 16 vCPUs (AMD EPYC)."]}}